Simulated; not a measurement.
{"formula": "Eu2ZnGe2OS6", "space_group": "P-42_1m", "property": "a lanthanide's 4f levels, the gap with them, and whether a valence holds", "method": {"name": "r²SCAN+U on the 4f shell, starting from the crystal as relaxed in r²SCAN", "program": "our DFT code", "settings": {"U": 5, "valence": 2}, "run_in": "r²SCAN+U, with Eu²⁺ and U = 5 eV", "in_general": "The crystal is recalculated, unmoved, with U on the 4f electrons, their spins usually parallel, without spin–orbit coupling or multiplets. Gaps are mostly too narrow: at U = 5 eV, EuO gets 0.3 eV in its measured cell, against 0.9 measured (Steeneken, arXiv:1203.6771), and less if relaxed without U. Trivalent ions' 4f levels lie too low against anions' states (empty ones by 1.5–2.5 eV in four oxides), widening Ce³⁺'s gaps. Our DFT code or VASP gives the states and their weights on the 4f shell, and our own scripts steer the shell to its valence and read the levels from those weights.", "caveats": ["The U of 5 eV was chosen here among published values, partly by the measured gaps of the lanthanides' sesquioxides, which may have included this crystal.", "With a divalent lanthanide this gap also depends on the program, since VASP's gaps at the same U were 0.3 to 0.7 eV narrower in tests."]}, "notes": ["4f levels: our DFT code calculated the crystal again in r²SCAN+U, with U − J = 5 eV on Eu's 4f electrons, which are in the valence, without spin–orbit coupling and without moving an atom. It started Eu as Eu²⁺, 4f⁷, with all 4f spins parallel."], "structure": {"cell": {"a": 9.369, "c": 6.147}, "sites": [["Eu", "4e", 0.8429, 0.6571, 0.0008], ["Ge", "4e", 0.8726, 0.3726, 0.5791], ["Zn", "2b", 0.5, 0.5, 0.5], ["S", "8f", 0.6742, 0.4371, 0.7492], ["S", "4e", 0.8657, 0.3657, 0.2279], ["O", "2c", 0, 0.5, 0.7006]], "relaxed_in": "r²SCAN", "starting_structure": "a measured one from the Crystallography Open Database"}, "values": {"band_gap_with_the_4f_electrons_by_r²SCAN+U_in_eV": 1.98, "position_of_the_highest_filled_4f_level_by_r²SCAN+U_in_eV": 0.7, "position_of_the_lowest_empty_4f_level_by_r²SCAN+U_in_eV": 11.1, "whether_the_4f_shell_keeps_its_valence_in_r²SCAN+U": true}, "notes_on_the_results": {"notes": ["The shell keeps that count.", "The highest filled 4f level is centred 0.7 eV above the top of the filled states that are less than half 4f, and the lowest empty one 11.1 eV above that top.", "Band gap with the 4f electrons: 1.98 eV, from states that are 76% 4f to states that are 0% 4f. Between the states that are less than half 4f, it is about 2.8 eV.", "The spin moment on Eu is 6.86 μB, and the net spin moment 14.00 μB per formula unit."]}, "run_times": {"this_calculation": ["Our DFT code, r²SCAN+U ground state and band edges (24 atoms, 16 k-points, spin-polarised): 95 s on 32 vCPUs (AMD EPYC)."]}}